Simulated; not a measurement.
{"formula": "Rb2Rh(IO3)6", "space_group": "R-3", "property": "relaxed structure and formation energy", "method": {"name": "r²SCAN", "program": "our DFT code", "known_error": "On oxides and halides in our tests, it missed measured formation enthalpies by 0.07 eV per atom and volumes by 1% on average. Its competing phases and elements may have used any of our builds. Put on one zero, their energies agreed within 0.13 meV per atom in nine of ten, but about one magnetic run in fifty ended in another state."}, "notes": ["A learned potential took the relaxation's first steps, and DFT finished it. No distortion of lower symmetry was looked for, except any that an order of spins or orbitals brings, so the crystal may be unstable against one.", "The values with spin–orbit coupling rest on a further run, with no atom moved and the spins started along c. All the others leave it out. In our tests on six compounds, our DFT code and VASP differed by 0.01 eV per atom on average in the coupling's effect on the formation energy.", "The hull is built from a list of measured and predicted phases of these elements, in the same method. Most of those were relaxed by a learned potential and then loosely by DFT, which in a few left the potential's cell as it was.", "In our tests the cohesive energies of 22 transition metals missed by 0.4 eV per atom on average, and a compound carries its elements' errors in proportion.", "A label such as O1 counts that element's sites, in the structure's order.", "The formation energy is relative to bcc Rb, fcc Rh, solid I₂ and O₂ molecules.", "Our list of phases has no other structure of this formula, so none was compared.", "Its gap is called direct or indirect in the zone of the magnetic cell, which is twice as large as the crystal's primitive cell and folds its bands.", "The magnetic orders were compared without spin–orbit coupling, which is strong on Rh, and can change which is lowest.", "r²SCAN can choose the wrong magnetic order, or give one to a crystal that really has none."], "caution": "Some of these results are doubtful; see the notes after them.", "values": {"formation_energy_eV_per_atom": -0.608, "energy_above_hull_meV_per_atom": 0, "cohesive_energy_eV_per_atom": 3.04, "band_gap_eV": 0.47, "gap_is_direct": true, "least_direct_gap_eV": 0.47, "density_g_per_cm3": 5.08, "volume_Å3_per_atom": 16.01, "magnetic_order": "antiferromagnetic", "kind_of_order_is_decided_in_this_method": true, "net_moment_μB_per_formula_unit": 0.0, "formation_energy_with_spin_orbit_eV_per_atom": -0.596, "band_gap_with_spin_orbit_eV": 0.43, "dimensions_of_bonding": 3, "is_polar": false, "nearest_neighbours_Å": {"I–O": 1.8, "Rh–O": 1.98, "Rb–O": 2.89}, "neighbours": {"Rb": "9 O (3 at 2.89, 3 at 3.04 and 3 at 3.07 Å) [3 more O at 3.62 Å]", "Rh": "6 O at 1.98 Å [RhO₆ octahedron]", "I": "3 O (1 at 1.80, 1 at 1.81 and 1 at 1.90 Å) [IO₃ trigonal pyramid]", "O1": "1 I at 1.81 Å and 1 Rb at 2.89 Å", "O2": "1 I at 1.80 Å and 1 Rb at 3.04 Å", "O3": "1 I at 1.90 Å, 1 Rh at 1.98 Å (I–O–Rh 128°) and 1 Rb at 3.07 Å"}, "shortest_distances_of_other_pairs_Å": {"Rb–Rh": 3.81, "Rb–Rb": 3.86}, "lowest_mixture_of_other_formulas": [{"formula": "I2O5", "space_group": "P2_1/c", "share_of_atoms": 0.518, "formation_energy_eV_per_atom": -0.221, "structure_is_from": "the Materials Project"}, {"formula": "RbIO3", "space_group": "R3m", "share_of_atoms": 0.37, "formation_energy_eV_per_atom": -1.006, "structure_is_from": "the Materials Project"}, {"formula": "RhO2", "space_group": "P4_2/mnm", "share_of_atoms": 0.111, "formation_energy_eV_per_atom": -0.956, "structure_is_from": "the Materials Project"}], "energy_above_that_mixture_meV_per_atom": -15}, "structure": {"cell": {"a": 11.422, "c": 11.476}, "sites": [["Rb", "6c", 0, 0, 0.3317], ["Rh", "3a", 0, 0, 0], ["I", "18f", 0.023, 0.414, 0.7743], ["O", "18f", 0.0483, 0.5713, 0.3616], ["O", "18f", 0.0625, 0.5352, 0.1231], ["O", "18f", 0.0872, 0.1605, 0.103]], "relaxed_in": "r²SCAN", "before_relaxation": {"source": "a guess, made by putting other elements into another crystal's structure, and relaxing or resizing it with learned potentials", "space_group": "R-3", "cell": {"a": 11.381, "c": 11.393}, "sites": [["Rb", "6c", 0, 0, 0.3308], ["Rh", "3a", 0, 0, 0], ["I", "18f", 0.0219, 0.409, 0.7752], ["O", "18f", 0.0457, 0.571, 0.3643], ["O", "18f", 0.0656, 0.5404, 0.1207], ["O", "18f", 0.0792, 0.1593, 0.1085]]}}, "notes_on_the_results": {"notes": ["Through its 6 O, Rh shares corners with 6 I. Through its 3 O, I shares a corner with 1 Rh. That count leaves out Rb.", "The spins lie 7.6 Å or more apart and hardly couple, so they would be paramagnetic at all but the lowest temperatures.", "Spin–orbit coupling changes the gap by at most a third, and on average narrows the direct gaps by under a third of the least one, so the bands are taken not to be inverted by it. Its band edges weren't searched for again with spin–orbit coupling, so its gap with that may be too wide.", "Without a U, the gap in r²SCAN of a compound with moments on an open d shell can be several times too narrow."]}, "run_times": {"relaxation_and_ground_state": ["The learned potential PET-MAD, first guess at the structure, which DFT may not use (27 atoms): 14 s on 4 vCPUs (Intel Xeon).", "Our DFT code, r²SCAN single point, 2 runs (27 atoms): 14 s (54 k-points, light settings) and 23 s (3×3×3 k-mesh, spin-polarised) on 4 vCPUs (Intel Xeon).", "Our DFT code, r²SCAN single point, 9 runs (spin-polarised): from 6 s (27 atoms, 54 k-points, light settings) to 33 s (54 atoms, 50 k-points) on 16 vCPUs, summing to 2.8 min.", "Our DFT code, r²SCAN relaxation (27 atoms, 54 k-points, spin-polarised, 8 steps): 19 s on 16 vCPUs (AMD EPYC).", "Our DFT code, r²SCAN single point with band energies, 3 runs (54 atoms, spin-polarised): from 16 s (3×3×3 k-mesh, bands at 8 k-points) to 1.7 min (50 k-points, bands at 47 k-points) on 16 vCPUs (AMD EPYC), summing to 2.5 min.", "Our DFT code, r²SCAN+SOC single point with band energies (54 atoms, 3×3×3 k-mesh, bands at 8 k-points): 67 s on 16 vCPUs (AMD EPYC).", "Our DFT code, r²SCAN single point (27 atoms, 100 k-points, spin-polarised): 56 s on 16 vCPUs (Intel Xeon).", "Together these used 2.1 vCPU-hours."]}}